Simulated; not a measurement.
{"formula": "Rb2Li2HfTe4", "space_group": "C222", "property": "band gap", "method": {"name": "HSE06, without phonons or spin–orbit coupling, but for the values that name the coupling", "program": "dft", "known_error": "In our tests on 150 semiconductors to which it gave 1 to 4 eV, HSE06 missed the measured gap by 0.3 eV on average, and was up to about 1 eV too narrow in ionic ones."}, "notes": ["The change that spin–orbit coupling makes to the gap is from HSE06 made self-consistent with it.", "In our tests on 16 gaps under 4 eV, HSE06 with the coupling was 0.2 eV narrower than measured on average, and it can be 1 eV narrower in an ionic crystal.", "Coordinates of k are in the reciprocal axes of the conventional cell."], "structure": {"cell": {"a": 6.583, "b": 14.551, "c": 6.567}, "sites": [["Rb", "4k", 0.25, 0.25, 0.2566], ["Li", "2a", 0, 0, 0], ["Li", "2c", 0.5, 0, 0.5], ["Hf", "2b", 0, 0.5, 0], ["Te", "8l", 0.2403, 0.3941, 0.7601]], "relaxed_in": "r²SCAN+rVV10", "starting_structure": "a calculated one, made by putting other elements into a structure from the Materials Project or the Crystallography Open Database and relaxing it with the learned potential PET-OMat"}, "values": {"band_gap_eV": 2.43, "gap_type": "indirect", "valence_top_at": "zone-boundary point k = (0, 0, 0.5)", "conduction_bottom_at": "zone-boundary point k = (0, 1, 0)", "least_direct_gap_eV": 2.51, "least_direct_gap_at": "zone-boundary point k = (0, 0, 0.5)", "band_gap_with_spin_orbit_eV": 2.38, "least_direct_gap_with_spin_orbit_eV": 2.47}, "ground_state": {"method": "r²SCAN+rVV10", "program": "dft", "energy_above_hull_meV_per_atom": 2, "band_gap_eV": 2.06, "band_gap_with_spin_orbit_eV": 2.02, "magnetic_order": "none"}, "run_times": {"this_property": ["HSE06 single point with band energies, 2 runs (9 atoms): 16 s (3×3×3 k-mesh, bands at 2 k-points) and 18 s (36 k-points, bands at 5 k-points) on 16 vCPUs (AMD EPYC).", "HSE06+SOC single point with band energies (9 atoms, 3×3×3 k-mesh, bands at 2 k-points): 66 s on 32 vCPUs (AMD EPYC).", "Together these used 44 vCPU-minutes."]}}